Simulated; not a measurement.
{"formula": "Sc2(CN2)3", "space_group": "R-3c", "property": "doping limits", "method": {"name": "r²SCAN supercells of the charged native defects, at one k-point, corrected for their size, and set against HSE06's band edges", "program": "VASP 6.6.1, with our DFT code for the band edges and the permittivity, and pydefect 0.10.1 for the correction", "known_error": "Where two crystals' limits differed by 0.75 eV or more, the one with the lower value had reached the higher measured carrier density in 26 of 26 p-type pairs, mostly against three oxides, and 36 of 47 n-type ones, and in wide gaps the limits can be too hopeful by 0.7 eV or more."}, "notes": ["The limits are from vacancies of Sc, C and N; the vacancy of a whole CN₂ ion; interstitial Sc, C and N; the antisites N on Sc, N on C, Sc on N and C on N. Net charges are in brackets, with any spin. With its electrons paired, each is taken at its usual charges, or, if it has none, at growing charges of both signs, up to one that is too great for it, and beyond 4 only as far as its ions' full charges lead. Unpaired electrons are tried where one of those states has a level for them. A listed state needn't be the defect's stable one anywhere in the gap, and at a high charge may include carriers that the host traps beside it. No molecular ion was calculated as an interstitial. The supercell has 66 atoms, and its images lie 10.2 Å apart. There, at one mean-value k-point, away from Γ, VASP relaxed 71 defect structures with PBEsol, and then, with r²SCAN, each defect's best at each charge that it held. A relaxation stops, often at its first step in the second functional, once it is predicted to gain under 4 meV more in the first or 8 meV in the second, and that gain is counted. One that runs out of steps may have up to 50 meV left. The size correction (after Kumagai and Oba) uses a static permittivity of 7.6 to 18.4 by axis.", "A limit is the Fermi level at which the first of these native defects costs nothing, and says nothing of whether a dopant dissolves or is shallow.", "The remaining notes are on the crystal's structure and ground state.", "The gap in r²SCAN is typically 20 to 30% too narrow, by our tests."], "structure": {"cell": {"a": 5.958, "c": 28.96}, "sites": [["Sc", "12c", 0, 0, 0.1649], ["C", "18e", 0.3026, 0, 0.25], ["N", "36f", 0.0011, 0.4021, 0.957]], "relaxed_in": "r²SCAN", "starting_structure": "a calculated one from the Materials Project"}, "values": {"host_band_gap_eV": 4.67, "p_type_limit_above_valence_band_eV": 1.84, "n_type_limit_below_conduction_band_eV": 0.73, "growth_for_these_limits": "the one that needs the least gas"}, "ground_state": {"method": "r²SCAN", "program": "our DFT code", "energy_above_hull_meV_per_atom": 0, "magnetic_order": "none"}, "notes_on_the_results": {"notes": ["Aligned by the mean electrostatic potential, HSE06's valence-band top lies 0.46 eV below r²SCAN's, and its conduction-band bottom 0.50 eV above r²SCAN's, whose gap is 3.71 eV with the supercell's settings. The chemical potentials are bounded by the crystal's competing phases, calculated in our DFT code with r²SCAN at 0 K, and by N₂ at 1000 K and 1 bar, with free energies from CODATA and the NIST-JANAF tables. Any lower form of its own formula is ignored.", "p-type limit: 1.84 eV, counted from the valence-band top into the gap. With the Fermi level there, interstitial Sc (3+) costs nothing. This is with chemical potentials, counted from the elements at 0 K, of −4.16 eV for Sc, 0.00 eV for C and −0.20 eV for N, in equilibrium with elemental C and solid ScN from the Materials Project. By these energies the crystal can't form from N₂ at 1000 K and 1 bar (−1.03 eV for N), so the growth that needs the least of that gas is taken, whether or not it is the best. For p-type doping it is usually the worst.", "In that growth, with the Fermi level at the valence-band top, the formation energies, in the order in which the donors would pin it, are −5.53 eV for interstitial Sc (3+), −2.80 eV for interstitial Sc (2+, spin 1/2), −4.68 eV for Sc on N (4+), −2.07 eV for the CN₂ vacancy (2+), −2.64 eV for Sc on N (3+, spin 1/2), −0.40 eV for the N vacancy (+), −1.13 eV for interstitial C (4+), −0.12 eV for N on C (+), −0.15 eV for interstitial C (3+, spin 1/2), −0.04 eV for Sc on N (2+), 1.33 eV for interstitial N (3+), 1.81 eV for interstitial N (2+, spin 1/2), 1.12 eV for the CN₂ vacancy (+, spin 1/2), 6.97 eV for N on Sc (3+, spin 1/2), 3.05 eV for Sc on N (+, spin 1/2), 3.11 eV for interstitial N (+), 7.19 eV for N on Sc (2+, spin 1) and 7.82 eV for N on Sc (+, spin 1/2). For a lower form of interstitial N (+) and a lower form of interstitial N (3+) there is only a rough estimate from PBEsol, by which each would pin the Fermi level later. Interstitial Sc (3+) has 6 N at 2.26 Å.", "n-type limit: 0.73 eV, counted from the conduction-band bottom into the gap. With the Fermi level there, the Sc vacancy (3−) costs nothing. This is in the same growth.", "In that growth, with the Fermi level at the conduction-band bottom, the formation energies, in the order in which the acceptors would pin it, are −2.19 eV for the Sc vacancy (3−), −1.84 eV for interstitial N (3−), 0.19 eV for interstitial N (2−, spin 1/2), 0.61 eV for N on Sc (4−), 0.70 eV for the C vacancy (4−), 1.04 eV for the N vacancy (3−), 1.25 eV for the C vacancy (3−, spin 1/2), 0.93 eV for the Sc vacancy (2−, spin 1/2), 1.92 eV for N on Sc (3−, spin 1/2), 0.80 eV for C on N (−), 1.75 eV for the N vacancy (2−, spin 1/2), 3.66 eV for Sc on N (4−), 1.32 eV for interstitial N (−), 3.96 eV for Sc on N (3−, spin 1/2), 3.89 eV for N on Sc (2−), 4.50 eV for Sc on N (2−), 2.34 eV for the N vacancy (−, spin 1), 5.29 eV for Sc on N (−, spin 1/2) and 5.55 eV for N on Sc (−, spin 1/2). Around the Sc vacancy (3−), its 6 nearest N (at first 2.18 to 2.23 Å away) move by 0.2 to 0.5 Å outwards.", "HSE06 often falls short in a gap this wide. DD-RSH-CAM, a hybrid whose exact exchange follows the crystal's screening in r²SCAN, puts the band edges 6.0 eV apart, by our DFT code and without spin–orbit coupling. With its edges in place of HSE06's, the same defects would give a p-type limit of 2.40 eV and an n-type limit of 1.48 eV. In our tests on four oxides and nitrides, published n-type limits lay within about 0.2 eV of DD-RSH-CAM's, and three p-type ones between the two hybrids'.", "The N vacancy (3+), the N vacancy (2+), N on Sc (4+), Sc on N (6+) and Sc on N (5+) are left out, since each doesn't hold that charge here, and takes electrons from the valence band or from distant atoms. N on Sc (6−) and N on Sc (5−) are left out, since each doesn't hold that charge here, and gives electrons to the conduction band or to distant atoms. Whether a defect holds a charge was tested only in PBEsol or r²SCAN, so a state that is left out might be held with the Fermi level between r²SCAN's band edge and HSE06's."]}, "run_times": {"this_property": ["Our DFT code, r²SCAN single point (22 atoms, 32 k-points): 6 s on 4 vCPUs (AMD EPYC 9R45).", "Our DFT code, HSE06 single point with band energies (22 atoms, 25 k-points, bands at 6 k-points): 93 s on 16 vCPUs (AMD EPYC).", "Our DFT code, r²SCAN single point with band energies (22 atoms, 64 k-points, bands at 4 k-points): 9 s on 4 vCPUs (AMD EPYC).", "Our DFT code, r²SCAN DFPT Γ-point phonons, permittivity and Born charges with their ground state (22 atoms, 32 k-points, further k-points of its own for the field's response): 82 s on 4 vCPUs (Intel Xeon 6975P-C).", "pydefect, finite-size charge corrections, 112 runs: 2 to 4 s each on 4 vCPUs (AMD EPYC), summing to 5.3 min.", "Our DFT code, r²SCAN DFPT permittivity and Born charges with their ground state (22 atoms, 32 k-points, further k-points of its own for the field's response): 14 s on 16 vCPUs (AMD EPYC).", "Our DFT code, RPA@r²SCAN dielectric matrix at one q-point with its ground state (22 atoms, 4 k-points, 1,238 empty bands, 150 eV screening cutoff): 23 s on 16 vCPUs (AMD EPYC).", "Our DFT code, DD-RSH-CAM single point (22 atoms, 25 k-points): 26 s on 16 vCPUs (AMD EPYC).", "Our DFT code, DD-RSH-CAM's screened stand-in single point with band energies (22 atoms, 25 k-points, bands at 6 k-points): 1.9 min on 16 vCPUs (AMD EPYC).", "Its runs, timed or not, include those on the perfect crystal, and any on an element, but not those behind its hull of competing phases."]}}